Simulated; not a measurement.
{"material": "amorphous SiO₂/largely crystalline HfO₂ with an oxide layer of 75% Ba and 25% La", "family": "dipole layers between amorphous silica and largely crystalline hafnia", "design": {"dopant": "Ba", "codopant": "La", "share": 25}, "added_cations_1e14_per_cm2": {"Ba": 5.44, "La": 1.81}, "method": "Learned potentials made this structure. NEP89 quenched the two films, and PET-MAD relaxed them, and then, with every mass set to 25 u, melted the middle of the stack at 5000 K, held it at 3200 K for 4.5 ps, cooled it to 1400 K in 9 ps and then to 100 K, and relaxed it. r²SCAN at 500 eV (PAW, Γ point, dipole correction) then relaxed it for up to 12 steps, towards 0.12 eV/Å. Atoms tagged 0 stayed where the potentials put them, and those tagged 2 moved as one body. The undoped stacks' and crystalline oxides' values were calculated beforehand in the DFT code, with the same PAW files. A threshold shift is the vacuum step of a blank, which is the same stack with a layer of HfO₂, less this stack's.", "check_against_measurements": "This method missed its check: for six elements, differences between mean shifts were 0.32 V off, where 0.25 was allowed and predicting no change gives 0.44. That supports a large change's direction, and not its size. The other quantities are unchecked. No measured shift was compared for Ba.", "limits": "There is no silicon channel, gate metal or fixed charge, and the layer was put at the interface by hand. The potentials have no explicit long-range electrostatics. PET-MAD's energies favour large dipoles more than r²SCAN's do, so it probably exaggerates differences between layers. The slab's free faces can set its gap. The melt's height is fixed by an assumed volume for each oxide, which the added thickness mostly repeats.", "note": "This is one small glass. Its step scatters from glass to glass by 0.6 to 1.2 V, depending on the layer, so only the mean of many is a prediction. A state's shares are as the DFT code divides it among the atoms, and another division would give other shares.", "zero_of_the_shifts": "The blank only adds HfO₂ to HfO₂, which should shift nothing, yet its vacuum step lies 0.26 ± 0.05 V from that of the stack with no layer, for an unknown cause. So the zero of these shifts is unsure by about that much, and those from the blank were mostly more negative than the measured ones.", "threshold_shift_of_all_cells_V": {"mean": -1.266, "standard_error": 0.076, "cells": 128, "mean_from_the_stack_with_no_layer": -1.001}, "r2SCAN": {"vacuum_step_hafnia_less_silica_eV": -0.853, "slab_gap_eV": 3.897, "highest_filled_state_shares": {"O": 0.94, "Si": 0.0, "Hf": 0.03, "La": 0.0, "Ba": 0.02}, "lowest_empty_state_shares": {"O": 0.42, "Si": 0.0, "Hf": 0.57, "La": 0.0, "Ba": 0.01}, "threshold_shift_V": -0.732, "largest_force_left_eV_per_angstrom": 0.113, "dopants": {"Ba": {"effective_coordination_number": 5.59, "oxygen_bond_angstrom": 2.723, "share_of_its_oxygens_on_Si": 0.39, "share_of_its_oxygens_on_Hf": 0.61}, "La": {"effective_coordination_number": 4.7, "oxygen_bond_angstrom": 2.386, "share_of_its_oxygens_on_Si": 0.62, "share_of_its_oxygens_on_Hf": 0.38}}, "Si_O_Si_bridges": 45, "oxygens_on_one_Si": 7, "O_O_bonds": 0}, "structure_from_the_learned_potentials": {"cell_angstrom": [10.5, 10.5, 30.0], "elements": "O O Si O O O O Si O O O Si O O O Si O Si Si O O O O O O O Si O Si Si O O O Si O O Si O Si O Si O O O O Si O O Si O Si O O O O Si O O Si O O Si Si O O Si Si O Si Si O O O Hf O Hf O Hf Hf Hf Hf Hf O O O O O Hf O O O O O O O Hf O Hf O Hf O Hf O O Hf O Hf O Hf O O O Hf O O O O Hf O O O O O Hf O Hf Hf O O O Hf O Hf O O O O Hf O Hf O O O O La O O Ba O La O Ba O O O Ba O Ba Ba O Ba", "tags": "01110110011110011111010011011001010100000110011000001100011110110000110111122212122222121112121122212221112212111122212212121121121111112222212111111111111111111", "positions_angstrom": [[8.967, 6.445, 8.395], [7.465, 10.211, 14.9], [0.602, 2.439, 11.354], [5.233, 6.693, 9.95], [9.405, 0.626, 8.281], [9.167, 5.515, 13.116], [9.435, 4.979, 10.591], [9.169, 3.607, 6.526], [5.308, 5.463, 5.567], [10.111, 10.348, 14.47], [8.628, 8.791, 12.951], [7.428, 8.278, 12.007], [4.134, 7.758, 11.973], [7.286, 8.563, 8.158], [1.901, 3.538, 7.808], [1.756, 10.25, 11.229], [8.281, 0.062, 10.581], [2.004, 4.303, 9.185], [9.541, 10.282, 9.63], [2.772, 9.725, 10.017], [4.008, 9.13, 7.648], [3.528, 4.836, 9.431], [6.119, 5.39, 8.0], [0.86, 5.498, 9.068], [6.226, 9.363, 12.094], [8.197, 1.021, 12.912], [3.455, 10.267, 8.643], [9.644, 2.043, 10.732], [4.616, 9.275, 12.436], [6.698, 5.622, 6.448], [3.082, 10.198, 5.486], [1.777, 9.182, 12.422], [2.336, 0.606, 7.819], [8.657, 10.256, 13.81], [7.866, 4.524, 6.101], [0.418, 10.358, 10.394], [9.377, 0.523, 6.654], [7.292, 7.122, 6.092], [1.704, 3.716, 6.205], [3.676, 7.601, 5.352], [1.979, 0.696, 6.224], [4.288, 0.265, 11.767], [6.567, 6.94, 12.45], [3.804, 6.419, 7.532], [4.608, 0.813, 9.166], [4.02, 3.828, 12.309], [6.481, 1.663, 10.916], [8.884, 2.026, 6.202], [8.414, 7.812, 9.069], [9.402, 3.874, 8.111], [4.685, 5.792, 8.723], [0.396, 0.261, 6.077], [1.472, 3.281, 10.286], [2.621, 4.577, 12.588], [2.661, 4.949, 5.642], [9.754, 5.168, 9.016], [0.123, 4.007, 5.844], [0.109, 3.475, 12.524], [8.092, 1.616, 11.381], [5.06, 5.071, 12.005], [7.914, 7.697, 10.584], [7.172, 8.71, 6.525], [9.2, 4.296, 12.097], [4.131, 2.736, 11.08], [8.358, 9.813, 6.156], [4.127, 9.036, 6.031], [3.829, 6.07, 5.949], [2.122, 2.226, 5.648], [5.222, 6.593, 11.568], [4.928, 1.374, 10.684], [5.762, 9.239, 5.859], [9.708, 8.736, 9.115], [7.825, 3.847, 16.452], [8.057, 5.416, 17.723], [1.634, 1.29, 11.923], [3.854, 9.412, 23.113], [0.353, 5.531, 24.593], [2.102, 1.575, 24.217], [5.478, 2.031, 20.855], [7.35, 4.168, 23.123], [5.893, 5.387, 20.389], [2.103, 6.828, 24.221], [9.093, 5.578, 22.642], [7.355, 7.976, 24.648], [9.09, 0.327, 22.63], [0.352, 7.974, 24.644], [0.319, 9.695, 21.007], [0.352, 4.165, 23.119], [7.16, 3.965, 21.107], [7.511, 1.438, 20.678], [8.392, 3.568, 18.817], [5.605, 8.298, 22.832], [7.301, 6.659, 16.47], [2.101, 5.577, 22.638], [0.092, 4.108, 21.079], [3.808, 5.268, 18.094], [7.35, 2.723, 24.646], [7.352, 9.414, 23.113], [9.099, 3.052, 22.83], [9.074, 7.549, 20.657], [9.101, 8.298, 22.829], [0.351, 9.413, 23.115], [7.347, 0.281, 24.588], [10.218, 1.584, 20.009], [8.942, 0.038, 20.024], [9.321, 8.694, 19.089], [9.098, 1.577, 24.216], [5.6, 3.051, 22.832], [2.355, 7.1, 20.699], [5.604, 5.58, 22.64], [4.788, 10.097, 17.271], [2.14, 5.668, 19.194], [2.169, 10.242, 20.259], [5.74, 2.07, 16.31], [3.854, 0.278, 24.586], [2.104, 3.048, 22.827], [0.352, 2.721, 24.639], [9.006, 3.046, 20.595], [5.599, 0.328, 22.628], [3.853, 7.972, 24.644], [5.844, 4.982, 18.409], [2.102, 8.298, 22.829], [4.405, 3.918, 20.839], [5.604, 6.827, 24.226], [7.659, 9.145, 21.01], [3.975, 1.315, 17.408], [5.6, 1.574, 24.216], [0.961, 8.391, 16.256], [4.358, 6.603, 19.922], [0.344, 0.28, 24.586], [7.216, 2.269, 17.675], [5.557, 2.046, 18.858], [1.229, 7.095, 17.682], [7.64, 6.393, 19.801], [9.959, 6.167, 17.659], [0.409, 6.95, 20.902], [7.349, 5.531, 24.604], [9.101, 6.828, 24.225], [3.849, 2.72, 24.646], [3.852, 4.164, 23.12], [2.099, 0.325, 22.633], [3.778, 1.098, 20.715], [3.852, 5.53, 24.595], [3.537, 8.943, 20.999], [1.896, 9.863, 14.801], [4.567, 3.136, 13.676], [8.153, 0.555, 18.149], [8.794, 8.795, 16.575], [4.234, 9.493, 13.971], [5.532, 0.976, 14.408], [2.843, 6.254, 16.707], [2.244, 3.603, 14.996], [2.345, 0.717, 18.542], [7.943, 3.292, 12.035], [3.078, 1.251, 15.57], [0.97, 6.625, 12.048], [1.965, 8.364, 19.134], [1.956, 3.063, 19.884], [5.608, 8.908, 19.204], [3.284, 3.483, 17.551], [6.888, 4.995, 14.389]]}, "structure_after_r2SCAN": {"cell_angstrom": [10.5, 10.5, 30.0], "elements": "O O Si O O O O Si O O O Si O O O Si O Si Si O O O O O O O Si O Si Si O O O Si O O Si O Si O Si O O O O Si O O Si O Si O O O O Si O O Si O O Si Si O O Si Si O Si Si O O O Hf O Hf O Hf Hf Hf Hf Hf O O O O O Hf O O O O O O O Hf O Hf O Hf O Hf O O Hf O Hf O Hf O O O Hf O O O O Hf O O O O O Hf O Hf Hf O O O Hf O Hf O O O O Hf O Hf O O O O La O O Ba O La O Ba O O O Ba O Ba Ba O Ba", "tags": "01110110011110011111010011011001010100000110011000001100011110110000110111122212122222121112121122212221112212111122212212121121121111112222212111111111111111111", "positions_angstrom": [[8.967, 6.445, 8.395], [7.612, 10.054, 14.943], [0.65, 2.399, 11.344], [5.266, 6.652, 9.961], [9.405, 0.626, 8.281], [9.171, 5.436, 13.134], [9.43, 4.939, 10.587], [9.169, 3.607, 6.526], [5.308, 5.463, 5.567], [10.251, 10.188, 14.475], [8.702, 8.687, 12.949], [7.484, 8.182, 12.028], [4.18, 7.65, 11.98], [7.286, 8.563, 8.158], [1.901, 3.538, 7.808], [1.784, 10.18, 11.237], [8.313, 0.007, 10.577], [2.006, 4.305, 9.182], [9.575, 10.261, 9.62], [2.795, 9.693, 10.006], [4.008, 9.13, 7.648], [3.528, 4.837, 9.43], [6.119, 5.39, 8.0], [0.86, 5.498, 9.068], [6.279, 9.264, 12.116], [8.305, 0.909, 12.94], [3.455, 10.267, 8.643], [9.7, 1.958, 10.74], [4.66, 9.169, 12.415], [6.698, 5.622, 6.448], [3.082, 10.198, 5.486], [1.872, 9.105, 12.422], [2.336, 0.606, 7.819], [8.783, 10.136, 13.834], [7.866, 4.524, 6.101], [0.442, 10.248, 10.41], [9.377, 0.523, 6.654], [7.292, 7.122, 6.092], [1.704, 3.716, 6.205], [3.676, 7.601, 5.352], [1.979, 0.696, 6.224], [4.343, 0.162, 11.76], [6.63, 6.836, 12.46], [3.804, 6.419, 7.532], [4.608, 0.813, 9.166], [4.106, 3.723, 12.381], [6.517, 1.573, 10.972], [8.884, 2.026, 6.202], [8.414, 7.812, 9.069], [9.402, 3.874, 8.111], [4.685, 5.792, 8.723], [0.396, 0.261, 6.077], [1.506, 3.274, 10.287], [2.704, 4.426, 12.734], [2.661, 4.949, 5.642], [9.754, 5.168, 9.016], [0.123, 4.007, 5.844], [0.153, 3.452, 12.495], [8.148, 1.53, 11.411], [5.094, 4.983, 12.003], [7.944, 7.651, 10.582], [7.172, 8.71, 6.525], [9.225, 4.242, 12.088], [4.171, 2.665, 11.123], [8.358, 9.813, 6.156], [4.127, 9.036, 6.031], [3.829, 6.07, 5.949], [2.122, 2.226, 5.648], [5.283, 6.5, 11.575], [4.964, 1.308, 10.704], [5.762, 9.239, 5.859], [9.704, 8.734, 9.054], [7.99, 3.496, 16.407], [8.236, 5.006, 17.718], [1.678, 1.235, 11.884], [4.035, 8.936, 23.1], [0.533, 5.054, 24.58], [2.282, 1.099, 24.203], [5.675, 1.548, 20.852], [7.53, 3.692, 23.11], [6.066, 4.903, 20.38], [2.283, 6.351, 24.208], [9.273, 5.102, 22.628], [7.535, 7.499, 24.634], [9.27, -0.149, 22.616], [0.532, 7.497, 24.63], [0.491, 9.224, 20.98], [0.532, 3.688, 23.105], [7.319, 3.468, 21.092], [7.702, 0.954, 20.684], [8.568, 3.152, 18.802], [5.785, 7.821, 22.819], [7.422, 6.328, 16.574], [2.281, 5.101, 22.624], [0.259, 3.636, 21.067], [3.968, 4.833, 18.116], [7.53, 2.246, 24.632], [7.532, 8.937, 23.1], [9.279, 2.575, 22.816], [9.238, 7.093, 20.656], [9.282, 7.821, 22.816], [0.531, 8.936, 23.101], [7.527, -0.196, 24.574], [10.391, 1.122, 19.986], [9.118, -0.421, 19.986], [9.44, 8.221, 19.053], [9.278, 1.101, 24.202], [5.781, 2.575, 22.818], [2.515, 6.638, 20.694], [5.784, 5.103, 22.626], [4.905, 9.658, 17.355], [2.284, 5.231, 19.173], [2.339, 9.766, 20.207], [5.883, 1.71, 16.331], [4.034, -0.198, 24.573], [2.284, 2.572, 22.813], [0.533, 2.245, 24.625], [9.182, 2.578, 20.58], [5.78, -0.148, 22.614], [4.033, 7.496, 24.63], [6.013, 4.504, 18.405], [2.283, 7.822, 22.816], [4.578, 3.434, 20.839], [5.784, 6.35, 24.212], [7.839, 8.678, 20.999], [4.161, 0.904, 17.458], [5.78, 1.097, 24.203], [1.116, 7.943, 16.19], [4.518, 6.11, 19.928], [0.524, -0.196, 24.573], [7.402, 1.874, 17.648], [5.773, 1.592, 18.855], [1.398, 6.66, 17.634], [7.813, 5.914, 19.819], [10.148, 5.718, 17.584], [0.575, 6.506, 20.888], [7.529, 5.055, 24.59], [9.281, 6.352, 24.212], [4.029, 2.244, 24.632], [4.032, 3.688, 23.107], [2.279, -0.151, 22.62], [3.982, 0.607, 20.66], [4.032, 5.054, 24.582], [3.705, 8.462, 20.979], [2.018, 9.622, 14.864], [4.73, 3.034, 13.715], [8.348, 0.158, 18.118], [8.933, 8.442, 16.522], [4.324, 9.353, 13.962], [5.674, 0.814, 14.347], [2.985, 5.733, 16.664], [2.339, 3.328, 15.121], [2.476, 0.298, 18.525], [8.0, 3.195, 12.045], [3.256, 0.952, 15.612], [1.085, 6.451, 12.168], [2.129, 7.909, 19.096], [2.143, 2.598, 19.92], [5.801, 8.405, 19.191], [3.452, 3.046, 17.632], [6.945, 4.817, 14.429]]}, "run_times": ["melt and quench of 2 cells with the learned potential PET-MAD, 64 runs (161 atoms): 2,527 to 5,559 s each on 4 vCPUs (AMD EPYC, Intel Xeon).", "r²SCAN relaxation, 128 runs (161 atoms): 138 to 1,475 s each on 16 vCPUs (AMD EPYC, Intel Xeon).", "HSE06 single point, 4 runs (161 atoms): 414 to 770 s each on 16 vCPUs (AMD EPYC, Intel Xeon)."]}